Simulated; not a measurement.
{"formula": "MgFe2O(PO4)2", "space_group": "Pnma", "property": "effective masses", "method": {"name": "r²SCAN+U without spin–orbit coupling or phonons, as the bare bands' conductivity masses, averaged over each edge's carriers at 300 K", "program": "The DFT code and BoltzTraP2 26.3.1"}, "notes": ["A carrier's mass is the harmonic mean over directions.", "The distance to the next band is the least at one k-point, among the states within 0.1 eV of the edge.", "A density-of-states mass is that of one band with both spins which would hold as many carriers.", "The moments are held in their order, which a real crystal may have lost at 300 K. Another order, even of nearly the same energy, can halve or double a heavy mass.", "Values are capped at 50 mₑ. A heavier mass is only rough, and the interpolation's noise can make it far too light.", "These masses can depend strongly on the U, and with the same U two codes differed by a quarter in one of our tests. Real carriers in such a crystal may hop as small polarons, which are left out.", "Coordinates of k are in the reciprocal axes of the conventional cell.", "The remaining notes are on the crystal's structure and ground state.", "A non-collinear magnetic order, of which none was calculated, may be lower.", "In our tests on oxides, the gap in r²SCAN with a U missed measured ones by 0.5 eV on average, and was about as often too wide as too narrow.", "r²SCAN+U can choose the wrong magnetic order, or give one to a crystal that really has none."], "caution": "Some of these results are doubtful; see the notes after them.", "structure": {"cell": {"a": 14.08, "b": 6.247, "c": 7.242}, "sites": [["Mg", "4c", 0.2234, 0.25, 0.0729], ["Fe", "4a", 0, 0, 0], ["Fe", "4c", 0.1187, 0.25, 0.6408], ["P", "4c", 0.3066, 0.25, 0.6159], ["P", "4c", 0.4239, 0.25, 0.1319], ["O", "4c", 0.0004, 0.25, 0.5119], ["O", "4c", 0.0537, 0.25, 0.8708], ["O", "4c", 0.2353, 0.25, 0.4559], ["O", "4c", 0.2468, 0.25, 0.7953], ["O", "4c", 0.4718, 0.25, 0.3248], ["O", "8d", 0.1342, 0.5398, 0.1098], ["O", "8d", 0.145, 0.5615, 0.618]], "relaxed_in": "r²SCAN+U (U = 2.5 eV on Fe)", "starting_structure": "a calculated one from the Materials Project"}, "values": {"electron_mass_mₑ": 3.9, "electron_masses_by_direction_mₑ": {"along b": 1.3, "along a": "over 50", "along c": "over 50"}, "electron_density_of_states_mass_mₑ": 6.4, "effective_density_of_conduction_states_at_300_K_per_cm3": 4.1e+20, "conduction_bottom_at": "Γ", "distance_to_the_next_conduction_band_of_its_spin_eV": 0.0, "distance_to_the_conduction_bottom_of_the_other_spin_eV": 0.6, "hole_mass_mₑ": 5.2, "hole_masses_by_direction_mₑ": {"along b": 2.0, "along c": 21, "along a": 36}, "hole_density_of_states_mass_mₑ": 12, "effective_density_of_valence_states_at_300_K_per_cm3": 1.1e+21, "valence_top_at": "zone-boundary point k = (0.5, 0, 0.5)", "distance_to_the_next_valence_band_of_its_spin_eV": 0.0, "distance_to_the_valence_top_of_the_other_spin_eV": 0.01}, "ground_state": {"method": "r²SCAN+U", "program": "dft", "energy_above_hull_meV_per_atom": 41, "magnetic_order": "ferrimagnetic"}, "notes_on_the_results": {"notes": ["Electrons, whose edge lies at Γ: 1.29 mₑ along b, 580 along a and 660 along c, with a harmonic mean of 3.86. Their density-of-states mass, that of one band with both spins which would hold as many carriers as all their valleys do, is 6.39 mₑ. At the edge's own wavevector, the next band of its spin lies 0.01 eV higher. Among the states within 0.1 eV of the edge, that vertical distance falls to zero. The other spin's edge lies about 0.60 eV higher.", "Two bands of one spin meet at the valence top, to within 5 meV.", "HSE06 puts the valence top near k = (0.5, 0.38, 0), so the holes' masses may differ from these."], "on_the_method": {"known_error": "We have no test on magnets or on bands as narrow as its electrons' and holes', whose masses depend strongly on the functional and the U, and whose real carriers often hop as small polarons."}}, "run_times": {"this_property": ["r²SCAN+U single point with band energies, 10 runs (56 atoms, 64 k-points, spin-polarised): from 31 s (bands at 1 k-point) to 4.6 min (bands at 232 k-points) on 16 vCPUs (AMD EPYC), summing to 26 min.", "BoltzTraP2, band interpolation and Boltzmann transport (56 atoms, 32 bands, 607 irreducible k-points): 15 s on 4 vCPUs (AMD EPYC).", "Together these used 6.9 vCPU-hours."]}}